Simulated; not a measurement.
{"formula": "TaRuIrGa", "space_group": "I-4m2", "property": "Mössbauer parameters", "of": {"nucleus": "99Ru"}, "method": {"name": "r²SCAN", "program": "dft", "known_error": "In our tests its isomer shifts missed 11 measured ones by 0.06 mm/s on average, of a range of 1.9."}, "notes": ["The parameters are for atoms at rest. Velocities are for the γ ray of 89.4 keV. The coupling is eQVzz, for the excited level's tabulated quadrupole moment Q of +231 mb (Stone, IAEA, INDC(NDS)-0833, 2021).", "The isomer shift is against Ru metal, from the density at the nucleus by a straight line that is fitted to the measured shifts of 11 sites. Four of those are complex ions, which we calculated in salts of our own choice. We haven't compared this nucleus's calculated couplings with measured ones.", "Spin–orbit coupling is left out, which can move the gradients at and beside Ta and Ir. In our tests it moved some heavy elements' by next to nothing, and Bi's in Bi₂Se₃ by over half."], "values": {"sites": {"Ru": {"isomer_shift_mm_per_s": -0.37, "quadrupole_coupling_mm_per_s": 0.26, "Vzz_1e21_V_per_m2": 3.3, "asymmetry": 0, "Vzz_axis": "along c"}}}, "structure": {"cell": {"a": 4.147, "c": 6.904}, "sites": [["Ta", "2a", 0, 0, 0], ["Ru", "2c", 0, 0.5, 0.25], ["Ir", "2d", 0, 0.5, 0.75], ["Ga", "2b", 0, 0, 0.5]], "relaxed_in": "r²SCAN", "starting_structure": "a calculated one from the Alexandria database"}, "ground_state": {"method": "r²SCAN", "program": "dft", "energy_above_hull_meV_per_atom": 48, "magnetic_order": "none"}, "notes_on_the_results": {"notes": ["By Löwdin's projections, Ru's d orbitals hold 7.46 electrons, and dxy + dx²−y² − (dxz + dyz)/2 − dz² is −0.12, with z along the axis of Vzz. These counts move charge from anions to cations, so they compare only between sites with like neighbours, and to about 0.03 electron. A positive imbalance makes Vzz more positive, but uneven p orbitals, which aren't counted, often outweigh it."]}, "run_times": {"this_property": ["r²SCAN single point with electric field gradients (4 atoms, 18,000 k-points): 31 s on 16 vCPUs (AMD EPYC).", "r²SCAN single point with electric field gradients (4 atoms, 6,400 k-points): 38 s on 4 vCPUs (AMD EPYC).", "r²SCAN single point (4 atoms, 3,888 k-points): 32 s on 4 vCPUs (AMD EPYC).", "Together these used 13 vCPU-minutes."]}}